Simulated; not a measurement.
{"formula": "Pd6AuH3", "space_group": "P1", "property": "Mössbauer parameters", "of": {"nucleus": "197Au"}, "method": {"name": "r²SCAN", "program": "dft", "known_error": "Those of linear gold(I) were 11 to 38% too small, and those of square-planar gold(III) up to 1.9 mm/s off, most of all where the measured one is near zero."}, "notes": ["Spin–orbit coupling is left out, which can move the gradients at and beside Au. In our tests it moved some heavy elements' by next to nothing, and Bi's in Bi₂Se₃ by over half.", "Where the asymmetry is near 1, the signs and Vzz's axis say little."], "structure": {"cell": {"a": 4.993, "b": 4.938, "c": 5.006, "alpha": 99.54, "beta": 99.35, "gamma": 99.49}, "sites": [["Pd", "1a", 0, 0, 0], ["Pd", "1a", 0.124, 0.2618, 0.5577], ["Pd", "1a", 0.2887, 0.5539, 0.1534], ["Pd", "1a", 0.4076, 0.8514, 0.7077], ["Pd", "1a", 0.7054, 0.404, 0.8436], ["Pd", "1a", 0.8485, 0.6974, 0.4215], ["Au", "1a", 0.5634, 0.1255, 0.2806], ["H", "1a", 0.3597, 0.5124, 0.812], ["H", "1a", 0.7402, 0.7639, 0.7423], ["H", "1a", 0.9684, 0.661, 0.0984]], "relaxed_in": "r²SCAN", "starting_structure": "a calculated one from the Alexandria database"}, "values": {"sites": {"Au": {"isomer_shift_mm_per_s": null, "quadrupole_splitting_mm_per_s": 0.11, "Vzz_1e21_V_per_m2": 0.91, "asymmetry": 0.84, "Vzz_axis": "at 76° to its shortest bond (to Pd)"}}}, "ground_state": {"method": "r²SCAN", "program": "dft", "energy_above_hull_meV_per_atom": 0, "magnetic_order": "none"}, "notes_on_the_results": {"notes": ["The parameters are for atoms at rest. Velocities are for the γ ray of 77.3 keV. The splitting has the sign of eQVzz, for the ground level's tabulated quadrupole moment Q of +547 mb (Stone, IAEA, INDC(NDS)-0833, 2021).", "At Au the isomer shift comes out as +0.83 mm/s.", "At Au, a coarser mesh of k-points changes the quadrupole splitting by 0.01 mm/s.", "By Löwdin's projections in the DFT code, Au's d orbitals hold 9.74 electrons, and dxy + dx²−y² − (dxz + dyz)/2 − dz² is −0.01, with z along the axis of Vzz. These counts move charge from anions to cations, so they compare only between sites with like neighbours, and to about 0.03 electron. A positive imbalance makes Vzz more positive, but uneven p orbitals, which aren't counted, often outweigh it.", "The isomer shift is against a source in Pt, from the density at the nucleus by a straight line that is fitted to the measured shifts of 12 sites. It misses those by nearly a fifth of their range, so the shift isn't given as a value."]}, "run_times": {"this_property": ["r²SCAN single point with electric field gradients (10 atoms, 4,056 k-points): 3.7 min on 16 vCPUs (Intel Xeon).", "r²SCAN single point with electric field gradients on a coarser k-mesh as a check (10 atoms, 1,755 k-points): 3.8 min on 16 vCPUs (Intel Xeon).", "r²SCAN single point (10 atoms, 840 k-points): 23 s on 16 vCPUs (AMD EPYC).", "Together these used 2.1 vCPU-hours."]}}